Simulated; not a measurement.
{"formula": "GdI4", "space_group": "C2/m", "property": "Mössbauer parameters", "of": {"nucleus": "155Gd"}, "method": {"name": "r²SCAN+rVV10", "program": "dft", "known_error": "In our tests its isomer shifts missed 17 measured ones by 0.02 mm/s on average, of a range of 0.7."}, "notes": ["The parameters are for atoms at rest. Velocities are for the γ ray of 86.5 keV. The coupling is eQVzz, for the ground level's tabulated quadrupole moment Q of +1270 mb (Stone, IAEA, INDC(NDS)-0833, 2021).", "The isomer shift is against a source in SmPd₃, from the density at the nucleus by a straight line that is fitted to the measured shifts of 17 sites. Thirteen of those sites are in closely related silicides, and none is in an oxide. In our tests on three metals, Vzz was 0.4 to 1.6 times the measured one.", "Spin–orbit coupling is left out, which can move the gradients at and beside Gd and I. In our tests it moved some heavy elements' by next to nothing, and Bi's in Bi₂Se₃ by over half.", "The gradients are those of the magnetic state, whose order, uneven filling of the orbitals or slight distortion can give a site a gradient or an asymmetry that the structure's symmetry forbids.", "The remaining notes are on the crystal's structure and ground state.", "The gap of a halide in r²SCAN+rVV10 is typically 25 to 35% too narrow, by our tests.", "With spin–orbit coupling a gap in r²SCAN+rVV10 is usually too narrow, so it needn't be nearer the real one than the gap without.", "r²SCAN+rVV10 can choose the wrong magnetic order, or give one to a crystal that really has none."], "caution": "The crystal's structure or ground state is in some doubt; see the notes after the results.", "values": {"sites": {"Gd": {"isomer_shift_mm_per_s": 0.53, "quadrupole_coupling_mm_per_s": 0.33, "Vzz_1e21_V_per_m2": 0.74, "asymmetry": 0.74, "Vzz_axis": "along b"}}}, "structure": {"cell": {"a": 7.617, "b": 13.097, "c": 10.395, "beta": 101.83}, "sites": [["Gd", "4g", 0, 0.1684, 0], ["I", "4i", 0.107, 0, 0.8274], ["I", "4i", 0.3309, 0, 0.5174], ["I", "8j", 0.126, 0.327, 0.8248]], "relaxed_in": "r²SCAN+rVV10", "starting_structure": "a calculated one from the Open Quantum Materials Database"}, "ground_state": {"method": "r²SCAN+rVV10", "program": "dft", "energy_above_hull_meV_per_atom": 71, "magnetic_order": "antiferromagnetic"}, "notes_on_the_results": {"notes": ["No hyperfine field is given, since in our tests at Eu and Gd its contact part was 3 to 8 times the whole measured field.", "The remaining notes are on the crystal's structure and ground state.", "The crystal's relaxation moved far from the starting structure."]}, "run_times": {"this_property": ["r²SCAN+rVV10 single point with electric field gradients (10 atoms, 81 k-points, spin-polarised): 2.5 min on 16 vCPUs (Intel Xeon)."]}}